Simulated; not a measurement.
{"formula": "C4H10ClF2N", "space_group": "P2_1/c", "property": "orbital make-up of the electronic states", "method": {"name": "r²SCAN+rVV10, with Löwdin's projections of the states", "program": "our DFT code", "known_error": "In our tests on 61 crystals, our DFT code and VASP agreed within 0.05 eV on a centre and 1 point on a share nine times in ten, but another choice of orbitals often changes a share by 10 to 60% of itself, and typically moves a centre by 0.1 eV, or by 0.3 for an early metal's d and 0.7 for a metal's p."}, "notes": ["Our DFT code projects the states on free atoms' orbitals, made orthogonal by Löwdin's method, and our own script averages over energy, so counts and shares are approximate.", "A shell's centre is the mean energy of the middle 80% of its filled states, over all its element's atoms, and its marks are the means around their 10% and 90% points. Its count includes its share of the bonds, so a formally empty shell has one too.", "Energies are from the valence-band top, and states are counted down to −12 eV. A shell may have gaps between its marks, so its centre is a mean and needn't be a level. Weight in a distant band can pull a mark far out, and the centre too.", "The shares of the highest filled and the lowest empty state are means over any states that are degenerate with them. Those within 0.3 eV can differ, since a flatter band nearby can outweigh that state.", "The rest of the states lies in shells that aren't named, such as most elements' outer s, or in no orbital, as between the atoms.", "The remaining notes are on the crystal's structure and ground state.", "In a crystal of molecules, the gap in r²SCAN+rVV10 was typically 35 to 45% narrower than by G₀W₀ in our tests."], "caution": "Some of these results are doubtful; see the notes after them.", "values": {"filled_shells": {"C 2p": {"electrons_per_atom": 2.8, "centre_eV": -5.06, "lower_mark_eV": -8.2, "upper_mark_eV": -2.2}, "H 1s": {"electrons_per_atom": 0.6, "centre_eV": -5.18, "lower_mark_eV": -9.9, "upper_mark_eV": -2.2}, "N 2p": {"electrons_per_atom": 3.6, "centre_eV": -6.94, "lower_mark_eV": -10.1, "upper_mark_eV": -3.1}, "Cl 3p": {"electrons_per_atom": 5.7, "centre_eV": -0.21, "lower_mark_eV": -0.7, "upper_mark_eV": 0.0}, "F 2p": {"electrons_per_atom": 5.3, "centre_eV": -4.3, "lower_mark_eV": -7.4, "upper_mark_eV": -2.0}}, "shares_within_0.3_eV_of_the_valence_band_top_percent": {"Cl 3p": 92, "C 2p": 3, "N 2p": 2, "F 2p": 1, "H 1s": 1, "the rest": 1}, "shares_within_0.3_eV_of_the_conduction_band_bottom_percent": {"H 1s": 40, "C 2p": 25, "F 2p": 1, "N 2p": 1, "Cl 3p": 1, "the rest": 32}, "shares_of_the_highest_filled_state_percent": {"Cl 3p": 91, "C 2p": 5, "F 2p": 3, "the rest": 1}, "shares_of_the_lowest_empty_state_percent": {"H 1s": 41, "C 2p": 25, "F 2p": 1, "N 2p": 1, "the rest": 32}}, "structure": {"cell": {"a": 7.153, "b": 6.75, "c": 14.283, "beta": 115.79}, "sites": [["C", "4e", 0.0172, 0.2493, 0.4575], ["C", "4e", 0.2189, 0.1953, 0.4557], ["C", "4e", 0.4107, 0.2414, 0.2465], ["C", "4e", 0.4183, 0.1996, 0.3513], ["H", "4e", 0.0292, 0.2422, 0.5361], ["H", "4e", 0.0368, 0.6047, 0.5761], ["H", "4e", 0.0934, 0.1799, 0.2927], ["H", "4e", 0.1939, 0.0999, 0.8436], ["H", "4e", 0.2482, 0.0367, 0.4682], ["H", "4e", 0.3461, 0.2218, 0.0156], ["H", "4e", 0.3296, 0.1203, 0.7137], ["H", "4e", 0.4523, 0.0437, 0.3714], ["H", "4e", 0.4339, 0.7565, 0.7496], ["H", "4e", 0.4629, 0.709, 0.5894], ["N", "4e", 0.2173, 0.2539, 0.854], ["Cl", "4e", 0.2052, 0.7003, 0.3558], ["F", "4e", 0.1364, 0.612, 0.1032], ["F", "4e", 0.3001, 0.0884, 0.1772]], "relaxed_in": "r²SCAN+rVV10", "starting_structure": "a measured one from the Crystallography Open Database"}, "ground_state": {"method": "r²SCAN+rVV10", "program": "our DFT code", "energy_above_hull_meV_per_atom": 156, "magnetic_order": "none"}, "notes_on_the_results": {"notes": ["What a shell has below the lowest energy that is counted, as in the 2s bands of N, O and F, is left out, so its count can be short. That limit may run through a band here, so the marks and centres of N 2p may depend on it.", "The remaining notes are on the crystal's structure and ground state.", "Its volume ends 7% smaller than in the measured structure from which it began. The calculation leaves out thermal and zero-point expansion."]}, "run_times": {"this_property": ["Our DFT code, r²SCAN+rVV10 single point with density of states (72 atoms, 48 k-points, 360-point k-mesh for the density of states): 81 s on 16 vCPUs (AMD EPYC)."]}}